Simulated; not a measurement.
{"formula": "Ni2TiSi", "space_group": "Cmcm", "property": "relaxed structure and formation energy", "method": {"name": "r²SCAN", "program": "dft", "known_error": "On alloys and other crystals with few anions or none in our tests, it missed measured formation enthalpies by 0.05 eV per atom and volumes by 1.5% on average. Its competing phases and elements may have used any of our builds. Put on one zero, their energies agreed within 0.13 meV per atom in nine of ten, but about one magnetic run in fifty ended in another state."}, "notes": ["A learned potential took the relaxation's first steps, and DFT finished it. No distortion of lower symmetry was looked for, except any that an order of spins or orbitals brings, so the crystal may be unstable against one.", "The hull is built from a list of measured and predicted phases of these elements, in the same method. Most of those were relaxed by a learned potential and then loosely by DFT, which in a few left the potential's cell as it was.", "In our tests the cohesive energies of 22 transition metals missed by 0.4 eV per atom on average, and a compound carries its elements' errors in proportion.", "The states at the Fermi level are averaged over about 0.1 eV."], "structure": {"cell": {"a": 3.528, "b": 8.878, "c": 6.297}, "sites": [["Ni", "8f", 0, 0.1365, 0.0521], ["Ti", "4c", 0, 0.4383, 0.25], ["Si", "4c", 0, 0.7234, 0.25]], "relaxed_in": "r²SCAN", "before_relaxation": {"source": "a guess, made by putting other elements into a known structure and scaling its cell", "space_group": "Cmcm", "cell": {"a": 3.54, "b": 8.994, "c": 6.531}, "sites": [["Ni", "8f", 0, 0.1365, 0.048], ["Ti", "4c", 0, 0.4468, 0.25], ["Si", "4c", 0, 0.729, 0.25]]}}, "values": {"formation_energy_eV_per_atom": -0.658, "energy_above_hull_meV_per_atom": 88, "cohesive_energy_eV_per_atom": 5.32, "band_gap_eV": 0.0, "states_at_fermi_level_per_eV_per_atom": 0.68, "unenhanced_sommerfeld_coefficient_mJ_per_K2_per_mol_of_atoms": 1.6, "density_g_per_cm3": 6.51, "volume_Å3_per_atom": 12.33, "magnetic_order": "none", "dimensions_of_bonding": 3, "is_polar": false, "nearest_neighbours_Å": {"Ni–Si": 2.27, "Ti–Si": 2.53}, "neighbours": {"Ni": "3 Si (1 at 2.27 and 2 at 2.29 Å), 4 Ni (1 at 2.49, 1 at 2.51 and 2 at 2.76 Å) and 5 Ti (2 at 2.68, 2 at 2.79 and 1 at 2.95 Å)", "Ti": "3 Si (1 at 2.53 and 2 at 2.60 Å), 10 Ni (4 at 2.68, 4 at 2.79 and 2 at 2.95 Å) and 2 Ti at 3.33 Å", "Si": "6 Ni (2 at 2.27 and 4 at 2.29 Å) and 3 Ti (1 at 2.53 and 2 at 2.60 Å)"}, "shortest_distances_of_other_pairs_Å": {"Si–Si": 3.53}, "lowest_mixture_of_other_formulas": [{"formula": "Ti6Ni16Si7", "space_group": "Fm-3m", "share_of_atoms": 0.604, "formation_energy_eV_per_atom": -0.723, "structure_is_from": "the Materials Project"}, {"formula": "TiNiSi", "space_group": "Pnma", "share_of_atoms": 0.312, "formation_energy_eV_per_atom": -0.867, "structure_is_from": "the Materials Project"}, {"formula": "TiNi3", "space_group": "P6_3/mmc", "share_of_atoms": 0.083, "formation_energy_eV_per_atom": -0.465, "structure_is_from": "the Materials Project"}], "energy_above_that_mixture_meV_per_atom": 88}, "notes_on_the_results": {"notes": ["The formation energy is relative to ferromagnetic fcc Ni, ω-Ti (lower in r²SCAN than its usual form) and diamond Si.", "Another structure of this formula, one from Alexandria in space group P6_3/mmc, lies 45 meV per atom below the crystal. That structure has a formation energy of −0.703 eV per atom and 12.4 Å³ per atom, and is listed with 8 atoms in its primitive cell. On its own mesh of k-points, that structure's gap is zero in r²SCAN.", "No lower state came from starting with parallel or opposed spins."]}, "run_times": {"relaxation_and_ground_state": ["The learned potential PET-OMat, first guess at the structure, which DFT may not use (8 atoms): 7 s on 4 vCPUs (Intel Xeon).", "r²SCAN single point, 8 runs (8 atoms): from 14 s (320 k-points, light settings) to 32 s (864 k-points) on 4 vCPUs (Intel Xeon), summing to 2.9 min.", "r²SCAN single point, 4 runs (16 atoms, spin-polarised, light settings): from 6 s to 10 s (both of those: 180 k-points) on 16 vCPUs (AMD EPYC), summing to 29 s.", "r²SCAN relaxation (8 atoms, 432 k-points, 6 steps): 5 s on 16 vCPUs (AMD EPYC).", "r²SCAN single point with band energies (8 atoms, 540 k-points, bands at 371 k-points): 5 s on 16 vCPUs (AMD EPYC).", "Together these used 22 vCPU-minutes."]}}